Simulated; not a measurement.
{"formula": "W3Te4Se2", "space_group": "P3m1", "property": "large polarons", "method": {"name": "r²SCAN+rVV10, by Fröhlich's model and Feynman's solution of it, from the band masses, the Born charges and the vibrations at Γ, with the response to a field in r²SCAN", "program": "dft", "known_error": "In our tests on six simple semiconductors and halides, the electrons' coupling lay within 20% of the value that follows from measurements in five (listed by Devreese, arXiv:cond-mat/0004497) and was half of it in CuCl (whose measured phonon we took from memory), and holes, edges of d or f bands and compounds of Pb, Bi or Po weren't tested."}, "notes": ["Spin–orbit coupling is left out. Where an edge is made of the levels of W or Te or Se, other than s levels, it can change that carrier's mass severalfold, and the other values change with the mass.", "Masses are in electron masses, at the polar phonons' energy from each band edge, and α is the Fröhlich coupling. The model leaves out short-range forces, which can trap a carrier whatever its α.", "The remaining notes are on the crystal's structure and ground state.", "The ground state's two gaps alone don't show whether spin–orbit coupling has inverted the bands.", "With spin–orbit coupling a gap in r²SCAN+rVV10 is usually too narrow, unless the bands are inverted, so it needn't be nearer the real one than the gap without."], "caution": "Some of these results are doubtful; see the notes after them.", "values": {"electron_frohlich_coupling": null, "electron_polaron_binding_meV": null, "electron_polaron_mass_m_e": null, "hole_frohlich_coupling": 0.056, "hole_polaron_binding_meV": 1.5, "hole_polaron_mass_m_e": 0.71, "mean_longitudinal_polar_phonon_meV": 26}, "structure": {"cell": {"a": 3.451, "c": 21.485}, "sites": [["W", "1a", 0, 0, 0], ["W", "1a", 0, 0, 0.348], ["W", "1b", "1/3", "2/3", 0.6652], ["Te", "1a", 0, 0, 0.5798], ["Te", "1a", 0, 0, 0.7506], ["Te", "1b", "1/3", "2/3", 0.0853], ["Te", "1b", "1/3", "2/3", 0.9146], ["Se", "1b", "1/3", "2/3", 0.2729], ["Se", "1b", "1/3", "2/3", 0.4232]], "relaxed_in": "r²SCAN+rVV10", "starting_structure": "a calculated one from the Alexandria database"}, "ground_state": {"method": "r²SCAN+rVV10", "program": "dft", "energy_above_hull_meV_per_atom": 61, "magnetic_order": "none"}, "notes_on_the_results": {"notes": ["ε∞ is 13.09 and ε₀ is 13.6, and 1/ε∞ − 1/ε₀, as a mean over directions, is 0.00271. The longitudinal polar modes that screen most lie at about 27 meV.", "Electrons, at K: by our interpolation, one of their bands is flat, or curves the other way, in some direction, so no mass is given, and the model isn't applied.", "Holes, at H: the conductivity mass is 0.70, and α uses ⟨√m⟩² = 0.86. Summed over the polar modes, α is 0.06, and with a mean phonon of 26 meV the length √(ħ/2mω) is 13.0 Å. The polaron is bound by 1.5 meV, and its mass is 0.71. With the band's anisotropy, the coupling adds to the polaron's mass, to first order, as α = 0.08 would in a round band. By direction and band, the masses run from about 0.46 to 11 or more, so one mass stands for them only roughly.", "Each band within 0.12 eV of an edge is calculated out to 0.4 Å⁻¹ from it, and interpolated smoothly between the calculated directions. The conductivity mass is from the carriers' mean squared speed in those bands, by Boltzmann's weights. Their kT is set to two fifths of the phonons' energy, so that a parabolic band's current would be carried at that energy.", "For the coupling and the range of masses, a band is taken as a parabola in each direction, which understates α and the polaron's mass where it flattens further out. Where it doesn't reach the phonons' energy, the parabola is fitted where it comes nearest to that, and is rough. In the coupling, a split-off band counts by its Boltzmann factor at 300 K, or is left out if it's over 0.04 eV away and flat in some direction. A polaron's mass is the conductivity mass times the factor that Feynman's whole solution gives for the ellipsoid that best fits its band.", "The lowest vibration at Γ, at 6 cm⁻¹, is too near zero to tell whether the crystal would distort.", "In this method a strain lowers the structure's energy, so it is mechanically unstable, and these values are for it undistorted.", "With so narrow a calculated gap, ε∞ and a light band's mass can be far off, and the polarons' values with them.", "Spin–orbit coupling may invert the bands, and these values, which leave it out, could then be far off.", "The remaining notes are on the crystal's structure and ground state.", "In r²SCAN+rVV10, a gap as narrow as this crystal's is often half the real one, or less."]}, "run_times": {"this_property": ["r²SCAN+rVV10 finite-difference Γ-point phonons with their ground state (9 atoms, 225 k-points): 4.3 min on 16 vCPUs (Intel Xeon).", "r²SCAN DFPT permittivity and Born charges with their ground state (9 atoms, 225 k-points, further k-points of its own for the field's response): 70 s on 16 vCPUs (AMD EPYC).", "r²SCAN+rVV10 single point with band energies, 2 runs (9 atoms, 144 k-points): 12 s (bands at 71 k-points) and 23 s (bands at 70 k-points) on 16 vCPUs (Intel Xeon).", "r²SCAN+rVV10 single point with band energies (9 atoms, 144 k-points, bands at 1 k-point): 10 s on 4 vCPUs (Intel Xeon).", "r²SCAN+rVV10 single point with band energies (9 atoms, 144 k-points, bands at 169 k-points): 67 s on 4 vCPUs (Intel Xeon).", "Together these used 1.7 vCPU-hours."]}}